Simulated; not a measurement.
{"formula": "Ta4Ru5Sn", "space_group": "P4/mmm", "property": "Bader charges", "method": {"name": "r²SCAN, with Bader's analysis of the density", "program": "our DFT code", "known_error": "In our tests on over 100 crystals, our DFT code's and VASP's mean charges of an element differed by 0.01 e in the median, and by about 0.3 e at most, in perchlorates, where our DFT code's match a calculation with all the electrons."}, "notes": ["Sites are numbered by element in the order of the structure's list, and are given only where an element's atoms differ by 0.05 e or more.", "A Bader charge is not an oxidation state: in a salt it's usually smaller, and in an alloy it also counts how the atoms share the space.", "Our own script averages the atoms' charges, and gives any maximum of the density on a bond between two like atoms of a non-metal or metalloid to those atoms.", "Electrons between the atoms, as in an electride, count as an atom's unless the density has a maximum there.", "The values leave out spin–orbit coupling.", "The remaining notes are on the crystal's structure and ground state.", "The magnetic orders were compared without spin–orbit coupling, which is strong on Ru, and can change which is lowest."], "caution": "The crystal's structure or ground state is in some doubt; see the notes after the results.", "values": {"mean_charges_e": {"Ta": 1.23, "Ru": -1.08, "Sn": 0.49}, "charges_of_unlike_sites_e": {"Ta1": 1.19, "Ta2": 1.27, "Ru1": -1.19, "Ru2": -1.16, "Ru3": -0.95}, "mean_basin_volumes_Å3": {"Ta": 13.4, "Ru": 17.9, "Sn": 15.9}}, "structure": {"cell": {"a": 3.212, "c": 15.42}, "sites": [["Ta", "2g", 0, 0, 0.0995], ["Ta", "2g", 0, 0, 0.298], ["Ru", "1c", 0.5, 0.5, 0], ["Ru", "2h", 0.5, 0.5, 0.1989], ["Ru", "2h", 0.5, 0.5, 0.3959], ["Sn", "1b", 0, 0, 0.5]], "relaxed_in": "r²SCAN", "starting_structure": "a calculated one from the Alexandria database"}, "ground_state": {"method": "r²SCAN", "program": "our DFT code", "energy_above_hull_meV_per_atom": 105, "magnetic_order": "ferromagnetic", "kind_of_order_is_decided_in_this_method": false}, "notes_on_the_results": {"notes": ["The remaining notes are on the crystal's structure and ground state.", "The magnetic order is undecided, since the lowest states are too close to rank with confidence. DFT often gives a metal weak moments that the real one lacks, so this one's may not be real."]}, "run_times": {"this_property": ["Our DFT code, r²SCAN single point with Bader charges (10 atoms, 576 k-points, spin-polarised): 24 s on 16 vCPUs (AMD EPYC)."]}}